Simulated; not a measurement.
{"formula": "Ca4GeS5", "space_group": "I4", "property": "Seebeck coefficient against doping and temperature", "of": {"carriers": "electrons"}, "method": {"name": "Boltzmann equation at a constant relaxation time, on HSE06's bands with spin–orbit coupling, as our own script fitted them to its levels and r²SCAN's", "program": "The DFT code and BoltzTraP2 26.3.1", "known_error": "In our only tests with gaps over 1 eV in r²SCAN, on three oxides and TiCoSb, whose gaps reach 2.2 eV, it fell short of all 14 measured coefficients, typically by a third."}, "notes": ["BoltzTraP2 interpolated the bands from 399 k-points that symmetry leaves distinct, and misses further points near the edges by about 1 meV.", "Each mass is that of one parabolic band with as many electrons and the same conductivity or Seebeck coefficient.", "The values without an axis are for grains of all orientations side by side.", "While one sign of carrier conducts, the coefficient depends on how the relaxation time changes with energy, and not on its length. The second set of values has scattering in proportion to the density of states, which in doped crystals missed measurements by more, nearly always falling short, and sometimes had the wrong sign.", "Doping only moves the Fermi level in the static crystal's bands, which is crude at 10²¹ per cm³. Phonon drag and polarons are left out, and whether the crystal can be so doped or so heated isn't calculated.", "The remaining notes are on the crystal's structure and ground state.", "The gap in r²SCAN is typically 20 to 30% too narrow, by our tests."], "structure": {"cell": {"a": 8.962, "c": 5.683}, "sites": [["Ca", "8c", 0.1016, 0.3004, 0], ["Ge", "2a", 0, 0, 0.4717], ["S", "2a", 0, 0, 0.0505], ["S", "8c", 0.0996, 0.2984, 0.4984]], "relaxed_in": "r²SCAN", "starting_structure": "a calculated one from the Alexandria database"}, "values": {"net_doping_per_cm3": [1e+18, 1e+19, 1e+20, 1e+21], "seebeck_coefficient_microvolt_per_K": {"300 K": [-493, -300, -131, -44], "600 K": [-596, -399, -211, -88], "900 K": [-660, -463, -271, -120]}, "seebeck_coefficient_with_scattering_by_density_of_states_microvolt_per_K": {"300 K": [-405, -221, -90, 9], "600 K": [-526, -331, -156, -23], "900 K": [-588, -390, -202, -53]}, "seebeck_coefficient_by_axis_microvolt_per_K": {"a": {"300 K": [-483, -291, -127, -22], "600 K": [-586, -389, -202, -53], "900 K": [-639, -441, -248, -83]}, "c": {"300 K": [-522, -324, -138, -78], "600 K": [-618, -420, -231, -131], "900 K": [-698, -500, -309, -157]}}, "conductivity_over_relaxation_time_1e18_per_ohm_m_s": {"300 K": [0.064, 0.64, 6.2, 58], "600 K": [0.062, 0.62, 6.1, 57], "900 K": [0.06, 0.6, 6.0, 55]}, "conductivity_over_relaxation_time_by_axis_1e18_per_ohm_m_s": {"a": {"300 K": [0.071, 0.7, 6.5, 52], "600 K": [0.064, 0.64, 6.2, 47], "900 K": [0.058, 0.58, 5.6, 42]}, "c": {"300 K": [0.05, 0.52, 5.8, 69], "600 K": [0.058, 0.58, 6.0, 78], "900 K": [0.064, 0.65, 6.6, 82]}}, "fermi_level_above_the_conduction_band_bottom_eV": {"300 K": [-0.07, -0.01, 0.08, 0.32], "600 K": [-0.21, -0.09, 0.05, 0.3], "900 K": [-0.38, -0.2, 0.0, 0.28]}, "conductivity_mass_in_electron_masses": {"300 K": [0.44, 0.44, 0.45, 0.49], "600 K": [0.45, 0.45, 0.46, 0.49], "900 K": [0.47, 0.47, 0.47, 0.51]}, "seebeck_mass_in_electron_masses": {"300 K": [1.0, 1.0, 1.1, 1.5], "600 K": [1.1, 1.1, 1.1, 1.6], "900 K": [1.2, 1.2, 1.2, 1.5]}, "highest_power_factor_over_relaxation_time_1e10_W_per_m_K2_s": {"300 K": 11, "600 K": 45, "900 K": 79}, "doping_at_that_power_factor_per_cm3": {"300 K": 1e+21, "600 K": 1e+21, "900 K": 1e+21}, "seebeck_coefficient_at_that_power_factor_microvolt_per_K": {"300 K": -44, "600 K": -88, "900 K": -120}, "with_a_coefficient_of_at_least_100_microvolt_per_K": {"highest_power_factor_over_relaxation_time_1e10_W_per_m_K2_s": {"300 K": 11, "600 K": 38}, "doping_at_that_power_factor_per_cm3": {"300 K": 1e+20, "600 K": 6e+20}, "seebeck_coefficient_at_that_power_factor_microvolt_per_K": {"300 K": -121, "600 K": -101}}, "gap_of_these_bands_eV": 2.92}, "ground_state": {"method": "r²SCAN", "program": "dft", "energy_above_hull_meV_per_atom": 54, "magnetic_order": "none"}, "notes_on_the_results": {"notes": ["The bands are r²SCAN's, corrected by a fit to HSE06's own levels at 38 k-points. Near the edges the fit misses a point that is left out of it by about 1 meV, on average.", "The bands have a gap of 2.92 eV, against a gap of 2.46 eV in r²SCAN with spin–orbit coupling.", "Within 0.3 eV of their bottom, the conduction bands have minima at the zone-boundary point k = (1, 0, 0) (one valley) and at the zone-boundary point k = (0.5, 0.5, 0) (2 valleys, 0.03 eV higher). Here k is in the reciprocal axes of the conventional cell. Valleys with a barrier of under 15 meV between them count as one.", "The highest power factor is sought among the dopings of 10¹⁷ to 10²¹ per cm³ that give the coefficient the carriers' own sign, and leave the Fermi level within 0.5 eV of the gap. At 300, 600 and 900 K it is still rising at one of those limits. At 300 and 600 K its coefficient is under 100 μV/K in size, so the carriers' own conduction of heat would leave a poor thermoelectric."]}, "run_times": {"this_property": ["r²SCAN+SOC single point with band energies, 7 runs (10 atoms, 45 k-points): from 6 s (bands at 6 k-points) to 51 s (bands at 128 k-points) on 16 vCPUs, summing to 2.7 min.", "Gaussian-process model of a hybrid's correction to the bands, 3 runs: 2 s each on 4 vCPUs (Intel Xeon), summing to 6 s.", "HSE06+SOC single point with band energies, 2 runs (10 atoms, 3×3×3 k-mesh, light settings): 1.9 min (bands at 14 k-points) and 1.9 min (bands at 18 k-points) on 16 vCPUs (Intel Xeon).", "BoltzTraP2, band interpolation and Boltzmann transport (10 atoms, 16 bands, 399 irreducible k-points): 6 s on 4 vCPUs (Intel Xeon).", "BoltzTraP2, band interpolation and search for valleys (10 atoms, 16 bands, 399 irreducible k-points): 3 s on 4 vCPUs (Intel Xeon).", "Together these used 1.7 vCPU-hours."]}}